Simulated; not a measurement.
{"formula": "Mg4Pt3", "space_group": "R-3m", "property": "plasma frequency and Fermi velocity", "method": {"name": "r²SCAN", "program": "The DFT code and BoltzTraP2 26.3.1", "known_error": "In our tests on 28 metals, its plasma frequencies missed the measured ones by 13% in the median and were mostly too high, most of all in the magnets Fe and FeSn, at 1.7 and 2.6 times the measured."}, "notes": ["BoltzTraP2 interpolated the bands from 512 irreducible k-points. The sums over the Fermi surface are at 300 K, without spin–orbit coupling. The plasma frequency is Drude's, unscreened. All electrons are taken to have one mean free path λ, which isn't calculated. Correlations that make electrons heavier are left out."], "structure": {"cell": {"a": 4.449, "c": 21.298}, "sites": [["Mg", "6c", 0, 0, 0.1284], ["Mg", "6c", 0, 0, 0.3814], ["Pt", "3a", 0, 0, 0], ["Pt", "6c", 0, 0, 0.2538]], "relaxed_in": "r²SCAN", "starting_structure": "a calculated one from the Alexandria database"}, "values": {"plasma_frequency_eV": 5.11, "rms_fermi_velocity_1e5_m_per_s": 7.57, "resistivity_times_mean_free_path_1e-16_ohm_m2": 15.2, "lowest_plasma_frequency_eV": 4.36, "highest_plasma_frequency_eV": 5.45, "resistivity_times_mean_free_path_along_best_axis_1e-16_ohm_m2": 13.8, "resistivity_times_mean_free_path_along_worst_axis_1e-16_ohm_m2": 18.8}, "ground_state": {"method": "r²SCAN", "program": "dft", "energy_above_hull_meV_per_atom": 41, "magnetic_order": "none"}, "notes_on_the_results": {"notes": ["The plasma frequency is 5.45 eV in the ab plane and 4.36 along c, with a root mean square of 5.11. On their own k-mesh, these sums have 0.30 states per eV and atom at the Fermi level.", "The resistivity times λ is 13.8 × 10⁻¹⁶ Ω m² in the ab plane and 18.8 along c, with a harmonic mean of 15.2."]}, "run_times": {"this_property": ["r²SCAN single point with band energies, 2 runs (7 atoms, 392 k-points): 10 s (bands at 88 k-points) and 15 s (bands at 213 k-points) on 4 vCPUs (AMD EPYC).", "r²SCAN single point with band energies, 3 runs (7 atoms, 392 k-points): from 8 s to 10 s (both of those: bands at 320 k-points) on 16 vCPUs (AMD EPYC), summing to 28 s.", "BoltzTraP2, band interpolation and Boltzmann transport, 3 runs (7 atoms, 4 bands): from 11 s (88 irreducible k-points) to 11 s (512 irreducible k-points) on 4 vCPUs (AMD EPYC), summing to 33 s.", "Together these used 11 vCPU-minutes."]}}